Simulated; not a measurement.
{"formula": "Sm2SCl4", "space_group": "C2/c", "property": "electronic permittivity and Born charges", "method": {"name": "HSE06 perturbation theory, with the ions held, on the structure from r²SCAN", "program": "our DFT code", "known_error": "In our tests of HSE06 on 19 crystals without moments, the electronic permittivity was typically 2% from the measured one, and at worst 35% too low, but no tested crystal had 4f in the core."}, "notes": ["The indices and the reflectance, at normal incidence, hold well below the gap and above the vibrations, and the polarisability is by Clausius and Mossotti's relation. A single permittivity is a mean over directions, and the single index and the reflectance follow from the mean electronic permittivity. The principal indices are listed lowest first, and the birefringence is their spread.", "Tensors have x along a and y in the plane of a and b, and a Born tensor is that of the atom at its site's listed position, with a row for each direction of the field. An element's sites are numbered in the structure's order.", "The structure's stability wasn't tested in HSE06.", "The remaining notes are on the crystal's structure and ground state.", "Sm is calculated as trivalent, with its 4f electrons held in the core, so their moment and levels are left out. Its PAW file is pslibrary's, regenerated with an added f projector that was set by agreement with VASP.", "Sm's empty 4f level may really lie below the conduction band, and narrow the gap.", "The gap in r²SCAN is usually too narrow, unless a real 4f level lies inside it."], "caution": "Some of these results are doubtful; see the notes after them.", "structure": {"cell": {"a": 15.259, "b": 6.429, "c": 7.032, "beta": 98.06}, "sites": [["Sm", "8f", 0.1073, 0.2072, 0.0778], ["S", "4e", 0, 0.9347, 0.25], ["Cl", "8f", 0.0885, 0.3952, 0.4245], ["Cl", "8f", 0.2202, 0.0804, 0.8198]], "relaxed_in": "r²SCAN", "starting_structure": "a measured one from the Crystallography Open Database"}, "values": {"electronic_permittivity": 4.08, "refractive_index": 2.02, "principal_refractive_indices": [1.992, 2.008, 2.063], "birefringence": 0.071, "reflectance_below_the_gap": 0.114, "electronic_polarisability_Å3_per_formula_unit": 20.7, "electronic_permittivity_tensor": [[4.03, 0, -0.02], [0, 3.97, 0], [-0.02, 0, 4.25]], "born_charges_e": [{"site": "Sm", "mean": 3.95, "tensor": [[3.82, 0.26, -0.05], [0.18, 3.84, 0.17], [-0.06, -0.16, 4.19]]}, {"site": "S", "mean": -2.23, "tensor": [[-1.95, 0, -0.18], [0, -1.81, 0], [-0.24, 0, -2.91]]}, {"site": "Cl1", "mean": -1.43, "tensor": [[-0.96, -0.13, 0.17], [-0.09, -1.84, -0.68], [0.24, -0.74, -1.5]]}, {"site": "Cl2", "mean": -1.4, "tensor": [[-1.88, -0.43, -0.02], [-0.43, -1.1, -0.52], [-0.07, -0.57, -1.23]]}]}, "ground_state": {"method": "r²SCAN", "program": "our DFT code", "energy_above_hull_meV_per_atom": 2, "magnetic_order_without_4f_moments": "none"}, "notes_on_the_results": {"notes": ["The field's k-mesh was a little too coarse. So HSE06's response is corrected by two thirds of the change that r²SCAN shows from that mesh to a converged one, since HSE06's electronic permittivity changed by about that share in our tests. Uncorrected, the mean electronic permittivity is 4.02."]}, "run_times": {"this_property": ["Our DFT code, HSE06 single point (14 atoms, 9 k-points): 44 s on 16 vCPUs (AMD EPYC).", "Our DFT code, HSE06 DFPT permittivity and Born charges with their ground state (14 atoms, 9 k-points): 7.7 min on 16 vCPUs (AMD EPYC).", "Our DFT code, r²SCAN DFPT permittivity and Born charges with their ground state (14 atoms, 9 k-points): 65 s on 4 vCPUs (AMD EPYC).", "Our DFT code, r²SCAN DFPT permittivity and Born charges with their ground state (14 atoms, 30 k-points, 48-point k-mesh for the field's response in a reduced basis, 240-point k-mesh for the sum of the electric susceptibility): 95 s on 16 vCPUs (AMD EPYC).", "Together these used 2.7 vCPU-hours."]}}